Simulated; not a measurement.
{"formula": "SrCaMgSbAs", "space_group": "Cmc2_1", "property": "second-order optical susceptibility", "method": {"name": "r²SCAN perturbation theory to third order, for the electrons at low frequency with the ions held, on the structure from r²SCAN+rVV10", "program": "The DFT code, with our own scripts for the figures over directions", "known_error": "In our tests on CdTe, ZnGeP₂, GaAs and ZnO, whose gaps in r²SCAN are under 1.5 eV, the largest entries were 1.2, 1.2, 1.35 and 3.2 times those measured with infrared light (ZnO's by Zu et al., arXiv:2304.14532), and a smaller entry was far rougher."}, "notes": ["The response has local fields but no excitons, and keeps r²SCAN's own gap, which is about 1.0 eV on its k-mesh, though a mesh can miss the band edges.", "d is half of χ⁽²⁾, in Voigt's notation with x, y and z along a, b and c. Symmetry, and Kleinman's at low frequency, gives the entries that aren't listed, and all change sign in the inverted crystal.", "A powder's d is Kurtz and Perry's root mean square over orientations, which ignores phase matching. The largest d is a size, without its sign.", "The values leave out spin–orbit coupling.", "The remaining notes are on the crystal's structure and ground state.", "Without spin–orbit coupling, a narrow gap in r²SCAN+rVV10 of a compound of Sb, Te, Hg or Tl can be too wide as well as too narrow."], "values": {"powder_d_pm_per_V": 14.6, "largest_d_with_pump_and_harmonic_polarised_alike_pm_per_V": 25.4, "light_polarised_for_that_d": "at θ = 49° from z and φ = 0° from x", "d_pm_per_V": {"d31": -19.3, "d33": -13.4, "d32": 2.42}, "refractive_indices_for_light_polarised": {"along a": 2.907, "along b": 2.898, "along c": 2.85}, "miller_ratio_pm_per_V": 0.037}, "structure": {"cell": {"a": 4.539, "b": 17.746, "c": 7.073}, "sites": [["Sr", "4a", 0, 0.1913, 0], ["Ca", "4a", 0, 0.0207, 0.2808], ["Mg", "4a", 0, 0.4074, 0.1216], ["Sb", "4a", 0, 0.1713, 0.5107], ["As", "4a", 0, 0.4444, 0.4954]], "relaxed_in": "r²SCAN+rVV10", "starting_structure": "a calculated one from the Open Quantum Materials Database"}, "ground_state": {"method": "r²SCAN+rVV10", "program": "dft", "energy_above_hull_meV_per_atom": 0, "magnetic_order": "none"}, "notes_on_the_results": {"notes": ["Miller's ratio is the powder's d over the cube of the mean linear susceptibility. The run bounds its own numerical error at 0.03 pm/V in an entry of d."]}, "run_times": {"this_property": ["r²SCAN DFPT Raman tensors and χ⁽²⁾ with their ground state (10 atoms, 36 k-points, 288-point k-mesh for the density and further k-points of its own for the field's response): 9.2 min on 16 vCPUs (AMD EPYC)."]}}